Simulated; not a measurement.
{"material": "amorphous SiO₂/largely crystalline HfO₂ with an oxide layer of 50% Ba and 50% Rb", "family": "dipole layers between amorphous silica and largely crystalline hafnia", "design": {"dopant": "Ba", "codopant": "Rb", "share": 50}, "added_cations_1e14_per_cm2": {"Ba": 3.63, "Rb": 3.63}, "method": "Learned potentials made this structure. NEP89 quenched the two films, and PET-MAD relaxed them, and then, with every mass set to 25 u, melted the middle of the stack at 5000 K, held it at 3200 K for 4.5 ps, cooled it to 1400 K in 9 ps and then to 100 K, and relaxed it. r²SCAN at 500 eV (PAW, Γ point, dipole correction) then relaxed it for up to 12 steps, towards 0.12 eV/Å. Atoms tagged 0 stayed where the potentials put them, and those tagged 2 moved as one body. The undoped stacks' and crystalline oxides' values were calculated beforehand in the DFT code, with the same PAW files. A threshold shift is the vacuum step of a blank, which is the same stack with a layer of HfO₂, less this stack's.", "check_against_measurements": "This method missed its check: for six elements, differences between mean shifts were 0.32 V off, where 0.25 was allowed and predicting no change gives 0.44. That supports a large change's direction, and not its size. The other quantities are unchecked. No measured shift was compared for Ba. No measured shift was compared for Rb.", "limits": "There is no silicon channel, gate metal or fixed charge, and the layer was put at the interface by hand. The potentials have no explicit long-range electrostatics. PET-MAD's energies favour large dipoles more than r²SCAN's do, so it probably exaggerates differences between layers. The slab's free faces can set its gap. The melt's height is fixed by an assumed volume for each oxide, which the added thickness mostly repeats.", "note": "This is one small glass. Its step scatters from glass to glass by 0.6 to 1.2 V, depending on the layer, so only the mean of many is a prediction. A state's shares are as the DFT code divides it among the atoms, and another division would give other shares.", "zero_of_the_shifts": "The blank only adds HfO₂ to HfO₂, which should shift nothing, yet its vacuum step lies 0.26 ± 0.05 V from that of the stack with no layer, for an unknown cause. So the zero of these shifts is unsure by about that much, and those from the blank were mostly more negative than the measured ones.", "threshold_shift_of_all_cells_V": {"mean": -1.64, "standard_error": 0.106, "cells": 126, "mean_from_the_stack_with_no_layer": -1.378}, "r2SCAN": {"vacuum_step_hafnia_less_silica_eV": 0.312, "slab_gap_eV": 3.568, "highest_filled_state_shares": {"O": 0.93, "Si": 0.0, "Hf": 0.02, "Ba": 0.04, "Rb": 0.01}, "lowest_empty_state_shares": {"O": 0.68, "Si": 0.27, "Hf": 0.01, "Ba": 0.03, "Rb": 0.02}, "threshold_shift_V": -0.766, "largest_force_left_eV_per_angstrom": 0.119, "dopants": {"Ba": {"effective_coordination_number": 5.13, "oxygen_bond_angstrom": 2.69, "share_of_its_oxygens_on_Si": 0.45, "share_of_its_oxygens_on_Hf": 0.73}, "Rb": {"effective_coordination_number": 6.05, "oxygen_bond_angstrom": 2.952, "share_of_its_oxygens_on_Si": 0.7, "share_of_its_oxygens_on_Hf": 0.39}}, "Si_O_Si_bridges": 43, "oxygens_on_one_Si": 10, "O_O_bonds": 0}, "structure_from_the_learned_potentials": {"cell_angstrom": [10.5, 10.5, 30.0], "elements": "O O Si Si Si O O O Si O O Si O O Si O Si O Si Si O O O O O Si O Si O O O O Si O Si Si O O Si O O O O Si O O O O O O Si O O Si O O O O O O Si O Si O Si Si O O O Si Si O O O O O O O Hf O O Hf O Hf O Hf Hf O Hf O Hf Hf O O Hf O O O Hf O O O O O O Hf O O Hf O O Hf O O Hf O Hf O Hf O Hf Hf Hf O Hf O Hf O O O Hf O O O O O O O O O Hf O O Hf Ba O Rb Rb O O O Ba Ba Ba O O Rb Rb", "tags": "11100011100110011011101000011110000000100010011110101111001111101011100022111121112122111221121122212221122111211111211112212211121212112211111211111111111111", "positions_angstrom": [[5.419, 8.066, 12.782], [0.946, 2.256, 10.248], [0.812, 6.653, 11.336], [5.177, 0.056, 7.092], [10.236, 8.836, 7.478], [8.065, 0.122, 8.792], [10.32, 2.523, 16.724], [1.959, 10.32, 10.616], [6.958, 2.85, 11.302], [1.141, 4.42, 7.872], [4.697, 5.555, 5.912], [0.495, 1.519, 13.794], [8.587, 2.974, 10.727], [2.021, 5.082, 5.507], [1.091, 3.98, 6.306], [1.087, 0.166, 13.053], [4.634, 9.497, 12.671], [6.965, 6.523, 7.055], [9.012, 9.912, 9.9], [4.959, 4.956, 9.747], [1.235, 6.346, 9.757], [5.476, 10.496, 8.655], [7.97, 6.747, 9.427], [4.266, 1.364, 6.693], [8.49, 2.088, 7.063], [3.159, 6.142, 6.038], [2.283, 10.496, 5.722], [5.118, 0.646, 10.111], [1.553, 5.709, 12.36], [1.692, 2.386, 14.509], [5.085, 6.386, 10.529], [9.384, 10.019, 6.682], [2.674, 8.983, 6.236], [4.204, 9.258, 6.813], [2.622, 1.268, 6.706], [8.585, 3.684, 6.719], [8.774, 4.814, 7.899], [2.877, 6.382, 7.625], [2.17, 1.206, 9.843], [6.706, 0.15, 6.486], [2.934, 7.616, 5.354], [1.292, 8.655, 7.067], [4.863, 9.926, 11.109], [8.154, 0.487, 7.214], [1.854, 2.555, 6.127], [8.345, 8.792, 10.892], [3.305, 4.694, 9.592], [7.618, 0.22, 15.98], [5.817, 3.92, 10.687], [9.471, 7.399, 7.286], [7.023, 1.879, 19.118], [7.084, 4.106, 6.128], [7.243, 6.54, 11.988], [9.96, 2.13, 11.048], [6.407, 1.461, 10.62], [3.052, 9.053, 12.769], [10.009, 3.853, 5.873], [5.543, 4.683, 8.276], [0.866, 8.257, 11.697], [9.683, 6.432, 11.403], [8.314, 7.14, 10.938], [4.876, 5.502, 13.044], [1.716, 9.576, 12.034], [2.164, 1.002, 8.265], [5.581, 6.572, 12.121], [2.068, 5.464, 8.688], [10.433, 2.487, 12.559], [3.739, 1.634, 10.193], [6.971, 2.838, 12.874], [8.352, 6.4, 7.918], [6.032, 5.204, 6.802], [10.206, 9.215, 9.059], [9.33, 3.218, 23.002], [1.824, 10.079, 22.383], [2.102, 1.585, 20.781], [1.622, 4.96, 16.749], [0.047, 9.558, 16.417], [3.445, 10.425, 19.28], [3.267, 8.479, 22.831], [7.208, 0.661, 20.22], [4.316, 3.723, 19.95], [9.076, 10.142, 20.076], [9.908, 8.562, 24.646], [5.642, 3.43, 21.589], [1.855, 1.484, 24.308], [3.036, 1.442, 22.645], [5.55, 4.639, 18.433], [5.08, 5.613, 21.713], [3.696, 1.947, 19.009], [4.084, 3.261, 22.798], [8.641, 1.299, 22.797], [1.732, 9.905, 20.149], [10.465, 8.451, 20.242], [6.765, 4.635, 23.542], [5.904, 10.312, 21.674], [9.807, 4.89, 20.97], [9.721, 6.912, 22.76], [7.167, 7.625, 24.573], [5.892, 6.499, 23.621], [7.766, 8.775, 21.087], [9.835, 10.054, 22.506], [1.459, 3.434, 22.508], [1.936, 8.53, 24.462], [6.852, 2.082, 22.421], [8.353, 1.781, 18.25], [0.581, 6.805, 24.221], [1.678, 6.694, 22.523], [4.748, 1.464, 21.073], [6.259, 7.255, 20.621], [9.771, 1.092, 14.681], [1.847, 4.909, 24.531], [3.907, 8.452, 18.607], [1.389, 3.294, 18.892], [1.931, 8.6, 18.33], [10.406, 8.246, 17.883], [5.487, 8.925, 19.881], [8.674, 5.122, 22.762], [4.591, 8.556, 16.847], [0.578, 3.01, 20.69], [5.029, 0.068, 13.75], [0.546, 6.55, 20.812], [2.978, 5.055, 22.822], [0.467, 3.267, 24.202], [0.724, 6.291, 18.866], [8.337, 8.422, 23.168], [9.85, 1.302, 24.49], [1.68, 2.976, 16.562], [6.799, 6.165, 19.092], [5.614, 1.735, 18.306], [7.334, 10.215, 23.166], [2.456, 5.118, 18.647], [9.871, 5.093, 24.543], [9.613, 1.651, 20.976], [5.351, 8.27, 22.384], [7.436, 6.646, 22.176], [2.838, 8.242, 20.877], [3.896, 6.645, 23.883], [4.262, 10.403, 23.069], [2.821, 1.518, 17.243], [4.111, 6.342, 18.684], [9.373, 0.658, 16.73], [6.9, 3.402, 19.804], [2.092, 5.115, 20.76], [0.642, 10.152, 24.096], [7.078, 8.271, 16.595], [9.56, 0.552, 10.911], [7.826, 10.371, 13.23], [2.63, 9.986, 15.581], [9.322, 6.957, 16.92], [3.783, 3.855, 17.561], [0.264, 0.228, 19.092], [9.099, 4.641, 17.878], [5.939, 2.018, 15.53], [3.125, 3.803, 12.352], [6.623, 4.277, 16.877], [8.676, 9.373, 18.306], [3.238, 6.619, 15.058], [8.954, 4.724, 13.76]]}, "structure_after_r2SCAN": {"cell_angstrom": [10.5, 10.5, 30.0], "elements": "O O Si Si Si O O O Si O O Si O O Si O Si O Si Si O O O O O Si O Si O O O O Si O Si Si O O Si O O O O Si O O O O O O Si O O Si O O O O O O Si O Si O Si Si O O O Si Si O O O O O O O Hf O O Hf O Hf O Hf Hf O Hf O Hf Hf O O Hf O O O Hf O O O O O O Hf O O Hf O O Hf O O Hf O Hf O Hf O Hf Hf Hf O Hf O Hf O O O Hf O O O O O O O O O Hf O O Hf Ba O Rb Rb O O O Ba Ba Ba O O Rb Rb", "tags": "11100011100110011011101000011110000000100010011110101111001111101011100022111121112122111221121122212221122111211111211112212211121212112211111211111111111111", "positions_angstrom": [[5.37, 8.01, 12.779], [0.928, 2.204, 10.253], [0.77, 6.619, 11.308], [5.177, 0.056, 7.092], [10.236, 8.836, 7.478], [8.065, 0.122, 8.792], [10.259, 2.323, 16.622], [1.951, 10.23, 10.515], [6.952, 2.823, 11.267], [1.141, 4.42, 7.872], [4.697, 5.555, 5.912], [0.451, 1.447, 13.714], [8.563, 2.939, 10.646], [2.021, 5.082, 5.507], [1.091, 3.98, 6.306], [1.107, 0.162, 12.915], [4.565, 9.42, 12.618], [6.965, 6.523, 7.055], [9.0, 9.89, 9.901], [4.94, 4.926, 9.746], [1.204, 6.342, 9.726], [5.476, 10.496, 8.655], [7.947, 6.735, 9.417], [4.266, 1.364, 6.693], [8.49, 2.088, 7.063], [3.159, 6.142, 6.038], [2.283, 10.496, 5.722], [5.099, 0.609, 10.121], [1.555, 5.689, 12.308], [1.654, 2.302, 14.415], [5.064, 6.357, 10.517], [9.384, 10.019, 6.682], [2.674, 8.983, 6.236], [4.204, 9.258, 6.813], [2.622, 1.268, 6.706], [8.585, 3.684, 6.719], [8.774, 4.814, 7.899], [2.877, 6.382, 7.625], [2.157, 1.167, 9.844], [6.706, 0.15, 6.486], [2.934, 7.616, 5.354], [1.292, 8.655, 7.067], [4.862, 9.845, 11.066], [8.154, 0.487, 7.214], [1.854, 2.555, 6.127], [8.328, 8.762, 10.877], [3.286, 4.674, 9.575], [7.522, 0.067, 15.853], [5.806, 3.879, 10.65], [9.471, 7.399, 7.286], [6.914, 1.673, 19.009], [7.084, 4.106, 6.128], [7.212, 6.521, 11.978], [9.925, 2.105, 11.026], [6.384, 1.424, 10.626], [2.998, 8.938, 12.656], [10.009, 3.853, 5.873], [5.543, 4.683, 8.276], [0.778, 8.226, 11.646], [9.649, 6.373, 11.381], [8.292, 7.111, 10.934], [4.868, 5.43, 13.015], [1.678, 9.518, 11.941], [2.164, 1.002, 8.265], [5.552, 6.526, 12.11], [2.068, 5.464, 8.688], [10.355, 2.469, 12.541], [3.719, 1.59, 10.224], [6.989, 2.812, 12.832], [8.352, 6.4, 7.918], [6.032, 5.204, 6.802], [10.206, 9.215, 9.059], [9.174, 2.979, 22.838], [1.668, 9.839, 22.219], [1.96, 1.346, 20.625], [1.509, 4.795, 16.617], [-0.094, 9.335, 16.269], [3.28, 10.204, 19.116], [3.111, 8.24, 22.668], [7.095, 0.448, 20.101], [4.185, 3.509, 19.794], [8.934, 9.902, 19.932], [9.753, 8.323, 24.483], [5.507, 3.214, 21.476], [1.699, 1.244, 24.144], [2.88, 1.203, 22.481], [5.449, 4.44, 18.312], [4.921, 5.369, 21.566], [3.55, 1.721, 18.909], [3.928, 3.021, 22.634], [8.486, 1.06, 22.634], [1.582, 9.67, 19.995], [10.328, 8.223, 20.092], [6.61, 4.395, 23.379], [5.748, 10.084, 21.524], [9.665, 4.643, 20.801], [9.565, 6.673, 22.597], [7.012, 7.386, 24.409], [5.736, 6.259, 23.458], [7.614, 8.538, 20.916], [9.679, 9.814, 22.343], [1.304, 3.195, 22.345], [1.78, 8.291, 24.298], [6.686, 1.84, 22.294], [8.233, 1.584, 18.124], [0.425, 6.566, 24.058], [1.522, 6.455, 22.359], [4.596, 1.233, 20.917], [6.096, 7.039, 20.465], [9.756, 0.908, 14.574], [1.692, 4.67, 24.367], [3.776, 8.25, 18.447], [1.392, 3.047, 18.737], [1.8, 8.357, 18.148], [10.268, 8.003, 17.719], [5.343, 8.725, 19.722], [8.519, 4.883, 22.599], [4.462, 8.336, 16.685], [0.468, 2.785, 20.519], [4.892, 0.025, 13.682], [0.385, 6.318, 20.662], [2.822, 4.816, 22.659], [0.311, 3.028, 24.039], [0.584, 6.066, 18.72], [8.182, 8.182, 23.004], [9.695, 1.062, 24.326], [1.62, 2.819, 16.481], [6.708, 5.953, 18.956], [5.497, 1.526, 18.217], [7.178, 9.976, 23.002], [2.364, 4.936, 18.524], [9.715, 4.853, 24.379], [9.513, 1.433, 20.825], [5.196, 8.031, 22.221], [7.278, 6.413, 22.008], [2.69, 8.001, 20.707], [3.741, 6.406, 23.719], [4.107, 10.163, 22.906], [2.876, 1.367, 17.024], [4.016, 6.164, 18.621], [9.278, 0.468, 16.606], [6.777, 3.184, 19.7], [1.926, 4.868, 20.599], [0.487, 9.912, 23.932], [6.964, 8.106, 16.41], [9.538, 0.525, 10.913], [7.694, 10.412, 13.142], [2.47, 9.802, 15.48], [9.183, 6.728, 16.729], [3.696, 3.75, 17.38], [0.127, -0.008, 18.926], [8.983, 4.427, 17.792], [5.685, 1.817, 15.567], [3.074, 3.738, 12.388], [6.535, 4.046, 16.782], [8.553, 9.142, 18.156], [3.048, 6.492, 14.944], [8.827, 4.666, 13.898]]}, "run_times": ["melt and quench of 2 cells with the learned potential PET-MAD, 64 runs (158 atoms): 2,030 to 7,822 s each on 4 vCPUs (AMD EPYC, Intel Xeon).", "r²SCAN relaxation, 126 runs (158 atoms): 132 to 1,208 s each on 16 vCPUs (AMD EPYC, Intel Xeon).", "HSE06 single point, 4 runs (158 atoms): 403 to 913 s each on 16 vCPUs (AMD EPYC, Intel Xeon)."]}